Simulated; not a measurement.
{"formula": "C22H38O6", "space_group": "P1", "property": "refractive index and optical absorption", "method": {"name": "r²SCAN+rVV10 by independent particles, moved to HSE06's gap, without excitons, local fields, phonons or spin–orbit coupling", "program": "dft", "known_error": "In our tests on three crystals of molecules or rare-gas atoms the refractive index was 6 to 9% too high, partly because their relaxed cells are denser than the measured ones."}, "notes": ["The onsets rest on HSE06's gap, which is too narrow in such crystals, and leave out excitons, which lower a real edge and so take back much of that error, or reverse it. In our two tests, that gap lay 0.3 and 0.4 eV above the measured edge of absorption.", "Coordinates of k are in the reciprocal axes of the conventional cell.", "The remaining notes are on the crystal's structure and ground state.", "In a crystal of molecules, the gap in r²SCAN+rVV10 was typically 35 to 45% narrower than by G₀W₀ in our tests."], "values": {"refractive_index_at_long_wavelengths": 1.6, "electronic_permittivity": 2.57, "refractive_index_at_589_nm": 1.62, "refractive_index_at_589_nm_by_polarisation": {"at 30° from b": 1.58, "at 49° from a": 1.6, "at 32° from c": 1.67}, "birefringence_at_long_wavelengths": 0.084, "birefringence_at_589_nm": 0.092, "abbe_number": 60, "onset_of_direct_absorption_at_1_per_μm_eV": 5.97, "onset_above_band_gap_eV": 0.7, "onset_of_direct_absorption_at_10_per_μm_eV": 6.26, "direct_absorption_at_589_nm_per_μm": 0, "efficiency_of_an_ideal_solar_cell_0.5_μm_thick_by_direct_absorption_percent": 0.0}, "structure": {"cell": {"a": 4.582, "b": 5.483, "c": 20.772, "alpha": 88.06, "beta": 84.67, "gamma": 78.47}, "sites": [["C", "1a", 0, 0, 0], ["C", "1a", 0.0306, 0.8173, 0.5818], ["C", "1a", 0.0433, 0.5685, 0.0726], ["C", "1a", 0.132, 0.9431, 0.6368], ["C", "1a", 0.1544, 0.4629, 0.5029], ["C", "1a", 0.1702, 0.7643, 0.9674], ["C", "1a", 0.2094, 0.5554, 0.0163], ["C", "1a", 0.2725, 0.6091, 0.5522], ["C", "1a", 0.2742, 0.1218, 0.4189], ["C", "1a", 0.3928, 0.2613, 0.4697], ["C", "1a", 0.3927, 0.7819, 0.3345], ["C", "1a", 0.5122, 0.9218, 0.3851], ["C", "1a", 0.5104, 0.4348, 0.2519], ["C", "1a", 0.5548, 0.5023, 0.7832], ["C", "1a", 0.5964, 0.2997, 0.8338], ["C", "1a", 0.6306, 0.5808, 0.301], ["C", "1a", 0.6424, 0.1012, 0.1676], ["C", "1a", 0.7256, 0.484, 0.7275], ["C", "1a", 0.7515, 0.2283, 0.2213], ["C", "1a", 0.7766, 0.0642, 0.8037], ["C", "1a", 0.7984, 0.787, 0.09], ["C", "1a", 0.9733, 0.2652, 0.7124], ["H", "1a", 0.0525, 0.7144, 0.9277], ["H", "1a", 0.052, 0.5923, 0.466], ["H", "1a", 0.0754, 0.4183, 0.1082], ["H", "1a", 0.0918, 0.0368, 0.4414], ["H", "1a", 0.1841, 0.3259, 0.6971], ["H", "1a", 0.1421, 0.0615, 0.0331], ["H", "1a", 0.1945, 0.808, 0.6758], ["H", "1a", 0.1742, 0.2557, 0.3827], ["H", "1a", 0.2106, 0.6974, 0.3575], ["H", "1a", 0.3289, 0.0239, 0.621], ["H", "1a", 0.2922, 0.9145, 0.2981], ["H", "1a", 0.3657, 0.4816, 0.5904], ["H", "1a", 0.3264, 0.3545, 0.2755], ["H", "1a", 0.3817, 0.3926, 0.0038], ["H", "1a", 0.3773, 0.2627, 0.8528], ["H", "1a", 0.3827, 0.6674, 0.7935], ["H", "1a", 0.4591, 0.6877, 0.5292], ["H", "1a", 0.4133, 0.5627, 0.2141], ["H", "1a", 0.4911, 0.1286, 0.5063], ["H", "1a", 0.4515, 0.0159, 0.1852], ["H", "1a", 0.5528, 0.8595, 0.9734], ["H", "1a", 0.5764, 0.345, 0.4471], ["H", "1a", 0.6123, 0.7882, 0.4213], ["H", "1a", 0.5697, 0.2361, 0.1292], ["H", "1a", 0.6459, 0.5314, 0.9008], ["H", "1a", 0.5854, 0.7287, 0.1045], ["H", "1a", 0.6361, 0.9875, 0.7733], ["H", "1a", 0.6947, 1.0066, 0.3625], ["H", "1a", 0.6954, 0.6309, 0.691], ["H", "1a", 0.7341, 0.4513, 0.3377], ["H", "1a", 0.8103, 0.6649, 0.2767], ["H", "1a", 0.8308, 0.0899, 0.2583], ["H", "1a", 0.8534, 0.9261, 0.8406], ["H", "1a", 0.8338, 0.7413, 0.5993], ["H", "1a", 0.9448, 0.3062, 0.2022], ["H", "1a", 0.9283, 0.1468, 0.9649], ["H", "1a", 0.958, 0.9567, 0.5445], ["H", "1a", 0.9741, 0.3791, 0.527], ["O", "1a", 0.0396, 0.1095, 0.7664], ["O", "1a", 0.4493, 0.8088, 0.9383], ["O", "1a", 0.7509, 0.368, 0.8854], ["O", "1a", 0.734, 0.9511, 0.0362], ["O", "1a", 0.8924, 0.1357, 0.6608], ["O", "1a", 0.882, 0.9117, 0.1412]], "relaxed_in": "r²SCAN+rVV10", "starting_structure": "a measured one from the Crystallography Open Database"}, "ground_state": {"method": "r²SCAN+rVV10", "program": "dft", "energy_above_hull_meV_per_atom": 156, "magnetic_order": "none"}, "notes_on_the_results": {"notes": ["Every transition is moved up by 1.22 eV, which makes the least direct gap 5.48 eV, as in HSE06. The band gap in HSE06 is 5.26 eV, and without phonons nothing is absorbed between the two.", "The transition across r²SCAN+rVV10's least direct gap, at the zone-boundary point k = (0, 0.5, 0), is weak: its Kane energy 2|p|²/m is 0.02 eV, as a mean over polarisations. The first transition at that point whose mean Kane energy is 1 eV or more lies 1.33 eV higher.", "Direct absorption that is under 1 per μm, but can still matter in a thick piece, begins at the least direct gap of 5.48 eV.", "Some polarisation reaches 1 per μm at 5.86 eV, and at 6.36 eV all of them do, a spread of 0.49 eV. The first polarisation lies at 30° from c and the last at 26° from a, 86° apart. In between, the strongest absorption falls back to 1.4 per μm, at 5.94 eV.", "Up to 12 eV, the mean ε₂, smoothed by 0.1 eV, has peaks of 0.82 at 6.4 eV and 1.2 at 7.0 eV."]}, "run_times": {"this_property": ["HSE06 single point with band energies (66 atoms, 16 k-points, bands at 4 k-points): 27 s on 32 vCPUs (AMD EPYC).", "r²SCAN+rVV10 single point with independent-particle optics (66 atoms, 36 k-points, 220 bands, k·p interpolation between the k-points): 48 s on 16 vCPUs (AMD EPYC).", "r²SCAN+rVV10 single point with independent-particle optics (66 atoms, 36 k-points, 1 k-point for the optics, 92 empty bands): 50 s on 16 vCPUs (AMD EPYC).", "Together these used 41 vCPU-minutes."]}}